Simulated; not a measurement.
{"fragment": "SiH2I", "formula": "SiH2I", "covered_by": "CH2CHCH2*, 2 in the cell, or 1.7 a nm²", "face": "NiSi(111)", "about": "Part of a network of reactions for the thermal atomic layer deposition of NiSi on itself. The slab was cut from the crystal at rev-vdW-DF2's lattice (a = 5.156, b = 3.364, c = 5.600 Å), and is 8.2 Å thick, with its lowest 57% of atoms held and Ni and Si outermost. In rev-vdW-DF2 it had the lowest surface energy, by only 1 to 3%, of 39 endings of 9 low-index faces that aren't polar, each in its smallest cell, at chemical potentials midway between those of the film's equilibria with its two neighbouring solids. In rev-vdW-DF2's tests of this slab with Cl, CO and an adatom, a finer k-mesh than the energies' moved an energy of adsorption by up to 0.01 eV (0.8%), a wider cell (where the site was the same) by 0.009 eV (0.7%), and more held layers by 0.03 eV (2.3%), where the percentages are of those energies' mean size.", "method": "Plane-wave PAW DFT in our DFT code. rev-vdW-DF2 made the structures and vibrations, from starts that learned potentials proposed, and r²SCAN+rVV10, optB88-vdW and RPBE are single points on those structures. optB88-vdW is close kin to rev-vdW-DF2, so their agreement shows little. RPBE has no dispersion, so it binds large fragments too weakly, to the slab and to each other. A star marks what is adsorbed. Energies are electronic, with no zero-point energy unless they say so. PET-MAD ran with D3 dispersion. The slab is Ni42Si48, with its lowest 51 atoms held, in a cell of 1.16 nm² by 25 Å, with a dipole correction. Its k-mesh is 2×2 shifted for structures and 3×3 shifted for energies, which are extrapolated from a Gaussian smearing of 0.2 eV. Each energy had a search for lower electronic states. rev-vdW-DF2's also tested for a magnet, and the other methods have spin only where it found one. In a bond or a structure the slab's atoms are marked (s) and the layer's (l), and z is from the slab's highest atom under the layer alone. Atoms count as bonded within 1.22 times the sum of their covalent radii plus 0.1 Å, and hollows of different stacking aren't told apart. Wavenumbers are with the slab held still, so by the reduced mass the stretch of a bond to one of its atoms is too low, by up to about half where that atom is much the lighter. The layer is held still too, so the stretch of a heavy atom's bond to one of its light atoms can be several times too low. The layer's copies are spectators, and whatever the equation names is added to them. Every structure has that same count, which stay whole on the slab but are arranged anew, and its energy is taken against the layer alone, as its own search arranged it, which needn't be the lowest way. What is added can squeeze the spectators into the rest of a small cell, which can cost more than on a wide face at this coverage. Only a metal atom that is added, bare or in a complex, may bond to spectators, and not if one of its ligands is their like. Any other bond to one counts as another species, and so as another step. Whether such a layer would form, or last at a process's temperature, isn't tested here.", "the_layer_alone_in_rev-vdW-DF2": {"copies_by_their_bonds": {"C to 1 Si (×3)": 2}}, "known_errors": ["Against 9 binding energies of H, O and small molecules on Ru, Rh and Ir, derived from measurements, the mean absolute error was 0.33 eV (29% of the mean size) in rev-vdW-DF2, 0.49 (43%) in r²SCAN+rVV10, 0.33 (29%) in optB88-vdW and 0.29 (25%) in RPBE. In rev-vdW-DF2, all of them were too strong. RPBE's error is mostly that of NH₃ and two alkanes, which it binds too weakly or not at all. In rev-vdW-DF2, 7 differences between them of over 0.2 eV (0.61 on average) were 25% off, and 100% had the right sign. So rev-vdW-DF2 missed our pass mark (0.2 eV and 25%, with differences under 50% off and 85% right in sign). Trends between faces are barely tested. No measured case had a halogen, a precursor or a large ligand, or was on Mo or a compound.", "That check is of clean faces. Among spectators only two values were checked, water's binding among O on Ru and CO's barrier to burning among O on Rh (with 0.44 of a layer, against the measured 0.5), and the mean absolute error was 0.18 eV (20% of the mean size) in rev-vdW-DF2, 0.33 (37%) in r²SCAN+rVV10, 0.18 (21%) in optB88-vdW and 0.27 (30%) in RPBE. These are too few for a pass.", "A lower arrangement may exist. A fragment that is no step's reactant has seldom had such a start.", "Of 161 random states and tops on covered faces, a search twice as long from another seed found one lower by over 0.1 eV for 29 (18%), by 1.12 eV at most, and only a higher one for 25. It found one for 1 of the 2 that had none.", "In 14 random cases with no spin in the narrower cells, VASP's r²SCAN+rVV10 gave the saddles' heights over their two ends within 0.008 eV of this program's on average (1.0% of their mean size), and 0.04 eV at worst."], "search": "The learned potential PET-MAD relaxed 62 starts, and then 32 changes to the lowest. Some were set aside, as it broke up (4 starts). Another learned potential relaxed the lowest again. DFT relaxed 5 of the proposed structures.", "reaction": "SiH4(g) + HI(g) → SiH2I* + 1.5 H2(g)", "its_energy_eV": {"covered": {"rev-vdW-DF2": -1.82, "r²SCAN+rVV10": -1.95, "optB88-vdW": -1.89, "RPBE": -1.1, "range": "0.85 eV, 50% of their mean size (0.13 eV without RPBE)", "signs": "agree"}, "clean": {"rev-vdW-DF2": -1.83, "r²SCAN+rVV10": -1.95, "optB88-vdW": -1.88, "RPBE": -1.16}}, "rise_from_the_clean_face_eV": {"rev-vdW-DF2": 0.02, "r²SCAN+rVV10": 0.01, "optB88-vdW": -0.01, "RPBE": 0.06, "range": "0.07 eV, of values near zero (0.03 eV without RPBE)", "signs": "too near zero to tell"}, "in_rev-vdW-DF2": {"bonded": "Si to 1 Si", "bonded_on_the_clean_face": "Si to 1 Si", "bonds_to_the_slab_Å": {"Si1–Si(s)": [2.35]}, "own_bonds_Å": {"Si1–H2": 1.5, "Si1–H3": 1.5, "Si1–I4": 2.5}, "bader_charge_e": -0.16, "bader_charges_e": {"Si1": 1.65, "H2": -0.64, "H3": -0.64, "I4": -0.53}, "work_function_eV": {"the_layer_alone": 4.2, "with_it": 4.54}, "wavenumbers_cm-1": "12 31 57 96 266 335 423 594 690 886 2116 2135", "to_the_nearest_spectators_Å": ["I4–H(l) 3.09", "I4–H(l) 3.49"], "structure_Å": "Si1 0.00 0.00 2.26; H2 -0.57 1.25 2.85; H3 -0.91 -1.14 2.59; I4 2.09 -0.43 3.56; Si(s) 0.59 0.14 -0.01; H(l) 4.52 0.28 1.79; H(l) 4.67 -2.18 2.01"}, "run_times": ["a search for a fragment's layers with the learned potential PET-MAD (154 atoms): 4,420 s on 16 vCPUs (AMD EPYC).", "anneals by molecular dynamics, and relaxations with a learned potential, and not DFT (106 atoms): 54 s on one shared H100.", "relaxations with a learned potential, and not DFT, 2 runs (106 to 110 atoms): 1 to 2 s each on one shared H100.", "rev-vdW-DF2 relaxation of a slab in our DFT code, 8 runs (106 to 110 atoms): 75 to 161 s each on 16 vCPUs (AMD EPYC, Intel Xeon).", "rev-vdW-DF2 single point on a slab in our DFT code, with a search for lower electronic states, 5 runs (106 to 110 atoms): 37 to 421 s each on 16 vCPUs (AMD EPYC).", "a search for a fragment's poses with the learned potential PET-MAD (94 atoms): 169 s on 16 vCPUs (AMD EPYC).", "a search for a fragment's poses among spectators with the learned potential PET-MAD (110 atoms): 281 s on 16 vCPUs (AMD EPYC).", "r²SCAN+rVV10 single point on a slab in our DFT code, with a search for lower electronic states, 2 runs (106 to 110 atoms): 151 to 218 s each on 16 vCPUs (AMD EPYC, Intel Xeon).", "optB88-vdW single point on a slab in our DFT code, with a search for lower electronic states, 2 runs (106 to 110 atoms): 78 to 163 s each on 16 vCPUs (AMD EPYC, Intel Xeon).", "RPBE single point on a slab in our DFT code, with a search for lower electronic states, 2 runs (106 to 110 atoms): 60 to 63 s each on 16 vCPUs (AMD EPYC, Intel Xeon).", "rev-vdW-DF2 force constants of an adsorbate by finite differences in our DFT code (110 atoms): 391 s on 16 vCPUs (AMD EPYC)."]}